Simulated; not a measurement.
{"formula": "Rb3CaMn2Br9", "space_group": "P-3m1", "property": "magnetic ground state among collinear orders", "method": {"name": "r²SCAN+U+rVV10 (U = 1.7 eV on Mn)", "program": "dft", "known_error": "On oxides and halides with a U in our tests, it told rightly whether a magnet has a net moment or is an antiferromagnet in 158 of 184, missed measured ordered moments by 0.3 μB on average, and gave an order to 10 of 11 that really have none. Its competing phases and elements may have used any of our builds. Put on one zero, their energies agreed within 0.13 meV per atom in nine of ten, but about one magnetic run in fifty ended in another state."}, "notes": ["The moments are spins alone, and a site's is that within a sphere whose radius is about 0.4 of its atom's shortest bond.", "In our tests on five chlorides and bromides, the gap in r²SCAN with a U was up to 1.5 eV too narrow."], "caution": "Some of these results are doubtful; see the notes after them.", "values": {"magnetic_order": "antiferromagnetic", "kind_of_order_is_decided_in_this_method": true, "net_moment_μB_per_formula_unit": 0.0, "site_moments_μB": {"Mn": [4.52, -4.52]}, "list_of_orders": [{"order": "the ground state's order (spins opposed in all of the Mn–Mn pairs at 5.36 Å and all at 7.77 Å)", "energy_meV_per_magnetic_atom": -16.3}, {"order": "spins opposed in all of the Mn–Mn pairs at 5.36 Å and none at 7.77 Å", "energy_meV_per_magnetic_atom": -15.9}, {"order": "spins opposed in 2/3 of the Mn–Mn pairs at 5.36 Å and 1/3 at 7.77 Å", "energy_meV_per_magnetic_atom": -11.8}, {"order": "spins opposed in 2/3 of the Mn–Mn pairs at 5.36 Å and 2/3 at 7.77 Å", "energy_meV_per_magnetic_atom": -11.7}, {"order": "parallel spins", "energy_meV_per_magnetic_atom": 0}]}, "structure": {"cell": {"a": 7.666, "c": 9.41}, "sites": [["Rb", "1a", 0, 0, 0], ["Rb", "2d", "1/3", "2/3", 0.3275], ["Ca", "1b", 0, 0, 0.5], ["Mn", "2d", "1/3", "2/3", 0.8394], ["Br", "3e", 0.5, 0, 0], ["Br", "6i", 0.1715, 0.8285, 0.6746]], "relaxed_in": "r²SCAN+U+rVV10 (U = 1.7 eV on Mn)", "starting_structure": "a calculated one from the Alexandria database"}, "ground_state": {"method": "r²SCAN+U+rVV10", "program": "dft", "energy_above_hull_meV_per_atom": 29}, "notes_on_the_results": {"notes": ["By their coarse meshes of k-points, the list's energies can be several meV off.", "Spins are opposed in all of the Mn–Mn pairs at 5.36 Å and in none at 7.67 Å. The spins form alternating (001) layers, 3.0 to 6.4 Å apart. The pairs that Br bridges at over 140° are Mn–Br–Mn at 5.36 Å (180°), all opposed.", "This is the lowest state found from eight collinear starts. The list's distances and energies, per Mn, are from rougher runs with fewer k-points, on the structure relaxed from parallel spins. With the full k-points, and relaxed only where that promised a gain, this state lies 16.2 meV per Mn below parallel spins. Relaxing this order promised next to no gain, so its structure is the one to which the parallel start relaxed. The list leaves out further states, from −6.6 up."]}}